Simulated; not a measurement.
{"formula": "KInP2S7", "space_group": "C2", "property": "relaxed structure and formation energy", "method": {"name": "r²SCAN", "program": "dft", "known_error": "On compounds other than oxides and halides in our tests, it missed measured formation enthalpies by 0.06 eV per atom and volumes by 1.6% on average. Its competing phases and elements may have used one too. Put on one zero, their energies agreed within 0.13 meV per atom in nine of ten, but about one magnetic run in fifty ended in another state."}, "notes": ["The hull is built from a list of measured and predicted phases of these elements, in the same method. Most of those were relaxed by a learned potential and then loosely by DFT, which in a few left the potential's cell as it was.", "A label such as S1 counts that element's sites, in the structure's order.", "Our list of phases has no other structure of this formula, so none was compared.", "The gap in r²SCAN is typically 20 to 30% too narrow, by our tests."], "caution": "Some of these results are doubtful; see the notes after them.", "structure": {"cell": {"a": 8.796, "b": 10.097, "c": 6.415, "beta": 98.08}, "sites": [["K", "2a", 0, 0, 0], ["In", "2b", 0, 0.5846, 0.5], ["P", "4c", 0.2003, 0.2471, 0.586], ["S", "2b", 0, 0.1257, 0.5], ["S", "4c", 0.1493, 0.4095, 0.748], ["S", "4c", 0.1726, 0.6248, 0.2072], ["S", "4c", 0.197, 0.772, 0.6721]], "relaxed_in": "r²SCAN", "before_relaxation": {"source": "a measured one from the Crystallography Open Database", "space_group": "C2", "cell": {"a": 8.751, "b": 9.969, "c": 6.315, "beta": 98.91}, "sites": [["K", "2a", 0, 0, 0], ["In", "2b", 0, 0.584, 0.5], ["P", "4c", 0.1989, 0.2456, 0.5868], ["S", "2b", 0, 0.1215, 0.5], ["S", "4c", 0.1467, 0.4079, 0.7538], ["S", "4c", 0.1682, 0.6241, 0.204], ["S", "4c", 0.2021, 0.7724, 0.676]]}}, "values": {"formation_energy_eV_per_atom": -0.643, "energy_above_hull_meV_per_atom": 0, "cohesive_energy_eV_per_atom": 3.43, "band_gap_eV": 2.52, "gap_is_direct": true, "least_direct_gap_eV": 2.52, "density_g_per_cm3": 2.59, "volume_Å3_per_atom": 25.64, "magnetic_order": "none", "dimensions_of_bonding": 3, "is_polar": true, "nearest_neighbours_Å": {"P–S": 2.01, "In–S": 2.61, "K–S": 3.4}, "neighbours": {"K": "8 S at 3.40 to 3.71 Å [4 more S at 4.18 to 4.23 Å]", "In": "6 S (4 at 2.61 and 2 at 2.69 Å) [InS₆ octahedron, angles 77 to 105°]", "P": "4 S (1 at 2.01, 2 at 2.03 and 1 at 2.15 Å)", "S1": "2 P at 2.15 Å (111° apart) and 2 K at 3.45 Å", "S2, S3 and S4": "1 P at 2.01 to 2.03 Å, 1 In at 2.61 to 2.69 Å (P–S–In 85 to 111°) and 1 K at 3.40 to 3.71 Å"}, "lowest_mixture_of_other_formulas": [{"formula": "In4(P2S6)3", "space_group": "P2_1/c", "share_of_atoms": 0.424, "formation_energy_eV_per_atom": -0.49, "structure_is_from": "the Materials Project"}, {"formula": "K2InP2S8", "space_group": "Cc", "share_of_atoms": 0.394, "formation_energy_eV_per_atom": -0.781, "structure_is_by_analogy": true}, {"formula": "K2P2S6", "space_group": "Immm", "share_of_atoms": 0.151, "formation_energy_eV_per_atom": -0.795, "structure_is_from": "the Materials Project"}, {"formula": "S", "share_of_atoms": 0.03}], "energy_above_that_mixture_meV_per_atom": -8}, "measured": ["Measured at an unlisted temperature: a = 8.751 Å, b = 9.969 Å, c = 6.315 Å and β = 98.91° (Kopnin et al., Materials Research Bulletin 35, 1401, 2000; COD 1526726). The relaxed volume is 3.6% larger. In the measured cell, the relaxed fractional coordinates put every atom within 0.05 Å of its measured place.", "The measured optical gap is 2.4 ± 0.1 eV, at room temperature, by diffuse reflectance, on a powder, taken here to be of the form with space group C2 (Cropek et al., Crystals, 2022).", "Measured on KInP2S7 (phase not stated): density 2.686 g/cm³ (single crystal, calculated from X-ray cell).", "Measured: volume 24.74 Å³/atom (diffraction)."], "notes_on_the_results": {"notes": ["A learned potential took the relaxation's first steps, and DFT finished it. Its relaxation looked for no distortion of lower symmetry, except any that an order of spins or orbitals brings. A separate calculation of its harmonic phonons, in the same method, gave an imaginary mode. That may mean that the crystal would distort at 0 K. These values are for the structure as given.", "Through its 6 S, In shares edges with 2 P, and corners with 2 P. Through its 4 S, P shares an edge with 1 In, and corners with 1 In and 1 P (P–S–P 111°). That count leaves out K.", "The formation energy is relative to bcc K, tetragonal In, black P (measured enthalpies usually start from red P or else from white P, which lies higher) and orthorhombic S₈.", "No moments survive from a start with parallel spins.", "The band gap is direct, at Γ."]}, "run_times": {"relaxation_and_ground_state": ["r²SCAN single point, 2 runs (11 atoms): 13 s (36 k-points, spin-polarised) and 20 s (150 k-points) on 4 vCPUs (AMD EPYC).", "r²SCAN relaxation (11 atoms, 36 k-points, 6 steps): 21 s on 4 vCPUs (AMD EPYC).", "r²SCAN single point with band energies (11 atoms, 36 k-points, bands at 89 k-points): 13 s on 16 vCPUs (AMD EPYC).", "r²SCAN single point with band energies (11 atoms, 36 k-points, bands at 5 k-points): 9 s on 4 vCPUs (AMD EPYC).", "Together these used 7.7 vCPU-minutes."]}}